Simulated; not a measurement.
{"formula": "Mg2Pd3Ag", "space_group": "Cmmm", "property": "Bader charges", "method": {"name": "r²SCAN, with Bader's analysis of the density", "program": "our DFT code", "known_error": "In our tests on over 100 crystals, our DFT code's and VASP's mean charges of an element differed by 0.01 e in the median, and by about 0.3 e at most, in perchlorates, where our DFT code's match a calculation with all the electrons."}, "notes": ["Sites are numbered by element in the order of the structure's list, and are given only where an element's atoms differ by 0.05 e or more.", "A Bader charge is not an oxidation state: in a salt it's usually smaller, and in an alloy it also counts how the atoms share the space.", "Our own script averages the atoms' charges, and gives any maximum of the density on a bond between two like atoms of a non-metal or metalloid to those atoms.", "Electrons between the atoms, as in an electride, count as an atom's unless the density has a maximum there."], "values": {"mean_charges_e": {"Mg": 1.59, "Pd": -0.99, "Ag": -0.21}, "charges_of_unlike_sites_e": {"Pd1": -0.78, "Pd2": -1.1}, "mean_basin_volumes_Å3": {"Mg": 5.6, "Pd": 22.0, "Ag": 17.4}}, "structure": {"cell": {"a": 4.228, "b": 12.649, "c": 3.536}, "sites": [["Mg", "4i", 0, 0.3384, 0], ["Pd", "2c", 0.5, 0, 0.5], ["Pd", "4j", 0, 0.1712, 0.5], ["Ag", "2a", 0, 0, 0]], "relaxed_in": "r²SCAN", "starting_structure": "a calculated one from the Alexandria database"}, "ground_state": {"method": "r²SCAN", "program": "our DFT code", "energy_above_hull_meV_per_atom": 0, "magnetic_order": "none"}, "run_times": {"this_property": ["Our DFT code, r²SCAN single point with Bader charges (6 atoms, 972 k-points): 21 s on 4 vCPUs (AMD EPYC)."]}}